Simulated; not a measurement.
{"material": "amorphous SiO₂/largely crystalline HfO₂ with an oxide layer of 75% B and 25% Ga", "family": "dipole layers between amorphous silica and largely crystalline hafnia", "design": {"dopant": "B", "codopant": "Ga", "share": 25}, "added_cations_1e14_per_cm2": {"B": 5.44, "Ga": 1.81}, "method": "Learned potentials made this structure. NEP89 quenched the two films, and PET-MAD relaxed them, and then, with every mass set to 25 u, melted the middle of the stack at 5000 K, held it at 3200 K for 4.5 ps, cooled it to 1400 K in 9 ps and then to 100 K, and relaxed it. r²SCAN at 500 eV (PAW, Γ point, dipole correction) then relaxed it for up to 12 steps, towards 0.12 eV/Å. Atoms tagged 0 stayed where the potentials put them, and those tagged 2 moved as one body. The undoped stacks' and crystalline oxides' values were calculated beforehand in the DFT code, with the same PAW files. A threshold shift is the vacuum step of a blank, which is the same stack with a layer of HfO₂, less this stack's.", "check_against_measurements": "This method missed its check: for six elements, differences between mean shifts were 0.32 V off, where 0.25 was allowed and predicting no change gives 0.44. That supports a large change's direction, and not its size. The other quantities are unchecked. No measured shift was compared for B. No measured shift was compared for Ga.", "limits": "There is no silicon channel, gate metal or fixed charge, and the layer was put at the interface by hand. The potentials have no explicit long-range electrostatics. PET-MAD's energies favour large dipoles more than r²SCAN's do, so it probably exaggerates differences between layers. The slab's free faces can set its gap. The melt's height is fixed by an assumed volume for each oxide, which the added thickness mostly repeats.", "note": "This is one small glass. Its step scatters from glass to glass by 0.6 to 1.2 V, depending on the layer, so only the mean of many is a prediction. A state's shares are as the DFT code divides it among the atoms, and another division would give other shares.", "zero_of_the_shifts": "The blank only adds HfO₂ to HfO₂, which should shift nothing, yet its vacuum step lies 0.26 ± 0.05 V from that of the stack with no layer, for an unknown cause. So the zero of these shifts is unsure by about that much, and those from the blank were mostly more negative than the measured ones.", "threshold_shift_of_all_cells_V": {"mean": 0.026, "standard_error": 0.08, "cells": 128, "mean_from_the_stack_with_no_layer": 0.29}, "r2SCAN": {"vacuum_step_hafnia_less_silica_eV": -1.684, "slab_gap_eV": 4.151, "highest_filled_state_shares": {"O": 0.95, "Si": 0.0, "Hf": 0.04, "B": 0.0, "Ga": 0.0}, "lowest_empty_state_shares": {"O": 0.42, "Si": 0.0, "Hf": 0.58, "B": 0.0, "Ga": 0.0}, "threshold_shift_V": 0.261, "largest_force_left_eV_per_angstrom": 0.099, "dopants": {"B": {"effective_coordination_number": 2.82, "oxygen_bond_angstrom": 1.355, "share_of_its_oxygens_on_Si": 0.41, "share_of_its_oxygens_on_Hf": 0.53}, "Ga": {"effective_coordination_number": 3.9, "oxygen_bond_angstrom": 1.859, "share_of_its_oxygens_on_Si": 0.88, "share_of_its_oxygens_on_Hf": 0.25}}, "Si_O_Si_bridges": 38, "oxygens_on_one_Si": 20, "O_O_bonds": 0}, "structure_from_the_learned_potentials": {"cell_angstrom": [10.5, 10.5, 29.0], "elements": "O O Si O O O O O O Si Si O Si Si Si O O O Si O O O Si O O O Si Si O O Si O O O Si O Si O O Si O O O O O Si O Si O Si Si O O Si Si Si O O O O O Si O O O O Si Si O O O O Hf Hf O Hf O O Hf O Hf O O Hf Hf O Hf O Hf O O O O O O Hf O O O O O Hf O Hf O O Hf Hf O O Hf O O O O O O O O O Hf O O O O Hf O O Hf Hf Hf O O Hf O Hf Hf O O O O O Hf O O O B Ga B B B O O O B O O Ga O O O O B O", "tags": "10000100011111010100010000011110100100011101110110011100100100010010101011121212111122212122221111112211112121212221212212112212111122222222112211111111111111111111", "positions_angstrom": [[5.102, 4.267, 10.335], [2.27, 1.735, 8.595], [4.449, 5.534, 6.398], [8.019, 7.15, 5.405], [8.524, 3.012, 6.63], [10.297, 5.296, 10.617], [5.318, 6.712, 5.657], [0.569, 9.319, 8.845], [6.514, 10.289, 7.895], [2.921, 0.781, 9.716], [0.565, 7.945, 12.268], [5.816, 8.72, 10.013], [1.317, 3.844, 15.713], [1.729, 0.061, 13.65], [6.81, 8.898, 8.713], [3.176, 0.733, 13.109], [5.598, 1.404, 6.032], [8.328, 9.041, 9.323], [6.651, 0.181, 6.297], [6.735, 7.722, 7.603], [9.37, 0.597, 8.049], [5.123, 8.755, 15.386], [8.494, 4.187, 7.742], [1.124, 5.967, 8.521], [9.398, 8.479, 7.096], [2.342, 7.92, 7.374], [1.857, 1.486, 7.008], [9.76, 3.771, 10.411], [4.145, 1.146, 10.807], [0.655, 7.022, 13.614], [8.11, 3.087, 12.701], [7.057, 4.287, 8.443], [3.814, 4.653, 12.608], [2.818, 5.676, 6.304], [5.484, 4.293, 8.787], [1.678, 3.848, 14.122], [4.62, 2.615, 6.53], [8.17, 0.663, 5.86], [8.886, 5.684, 7.326], [5.552, 7.879, 11.406], [1.345, 9.302, 12.668], [7.031, 7.504, 11.93], [1.88, 10.378, 6.776], [4.59, 6.668, 10.984], [0.313, 2.864, 11.226], [1.201, 5.935, 10.132], [4.791, 5.529, 7.993], [4.004, 5.172, 11.111], [0.608, 1.194, 13.709], [1.972, 9.331, 8.009], [1.638, 6.504, 7.054], [8.31, 3.574, 11.165], [2.004, 9.784, 15.052], [8.163, 8.16, 12.883], [9.27, 1.555, 6.726], [6.573, 7.714, 5.983], [1.288, 7.336, 10.945], [0.367, 1.914, 6.449], [4.869, 4.063, 5.798], [6.742, 3.7, 13.318], [4.868, 2.918, 8.132], [9.285, 6.987, 6.444], [3.149, 9.836, 9.001], [8.335, 7.119, 14.133], [9.59, 3.572, 8.77], [6.321, 9.27, 5.511], [4.658, 7.701, 14.266], [9.541, 9.507, 8.352], [1.971, 0.708, 11.053], [3.066, 2.214, 6.21], [2.543, 5.084, 10.428], [0.346, 6.641, 6.052], [6.796, 5.137, 18.187], [8.194, 2.698, 19.875], [1.679, 0.167, 18.508], [3.184, 0.733, 22.058], [6.809, 8.97, 19.54], [8.434, 9.824, 21.579], [5.167, 8.005, 19.642], [6.683, 7.42, 23.592], [8.581, 9.84, 19.373], [5.353, 6.234, 14.365], [6.413, 2.208, 17.436], [3.103, 5.147, 18.341], [10.184, 5.98, 22.069], [3.18, 4.606, 23.542], [8.438, 3.316, 23.165], [9.333, 3.74, 13.632], [4.936, 8.567, 23.163], [1.212, 3.998, 18.452], [1.436, 7.096, 21.776], [4.933, 1.851, 21.772], [4.935, 7.099, 21.774], [3.182, 9.857, 23.526], [3.249, 6.405, 19.925], [5.124, 2.09, 19.029], [5.106, 3.412, 15.014], [8.757, 4.032, 18.553], [6.424, 6.333, 19.726], [3.835, 1.791, 17.258], [10.183, 7.419, 23.592], [3.184, 5.98, 22.069], [6.732, 0.901, 14.611], [3.806, 4.962, 14.507], [6.399, 3.625, 19.546], [1.485, 6.617, 17.989], [6.683, 5.983, 22.066], [5.446, 1.355, 16.038], [10.188, 2.166, 23.585], [3.525, 0.774, 19.806], [8.434, 8.57, 23.164], [9.506, 8.241, 11.99], [8.439, 4.575, 21.586], [1.438, 1.85, 21.767], [1.43, 9.822, 21.578], [4.953, 5.141, 17.573], [6.686, 9.862, 23.535], [3.067, 8.939, 19.446], [4.94, 9.823, 21.58], [10.189, 4.608, 23.543], [1.33, 7.691, 19.667], [3.184, 2.163, 23.592], [8.485, 6.091, 17.086], [6.83, 1.112, 19.929], [4.93, 4.572, 21.586], [4.934, 3.316, 23.167], [10.361, 6.151, 19.964], [6.685, 4.609, 23.537], [10.26, 5.355, 18.153], [8.794, 5.521, 15.147], [2.077, 2.108, 18.127], [0.03, 4.821, 16.015], [8.433, 7.099, 21.775], [10.186, 0.731, 22.059], [6.684, 2.169, 23.588], [1.434, 8.566, 23.163], [6.684, 0.734, 22.06], [3.187, 7.416, 23.595], [10.184, 9.86, 23.534], [8.436, 1.85, 21.772], [1.191, 2.389, 16.369], [3.507, 3.358, 19.19], [1.437, 3.315, 23.165], [1.434, 4.571, 21.584], [0.029, 8.091, 16.119], [4.962, 7.915, 17.656], [9.716, 8.872, 16.686], [1.517, 8.039, 14.875], [7.534, 0.497, 13.591], [2.751, 10.26, 19.228], [5.168, 8.923, 16.764], [9.524, 1.142, 19.675], [7.767, 9.655, 13.377], [7.219, 4.372, 15.565], [3.151, 0.897, 11.764], [8.859, 9.591, 17.268], [3.137, 7.104, 14.667], [0.492, 2.861, 13.031], [4.807, 8.432, 12.798], [10.184, 8.74, 19.509], [5.419, 10.193, 17.172], [8.115, 1.457, 12.77], [6.378, 3.833, 14.629], [2.656, 4.651, 16.248]]}, "structure_after_r2SCAN": {"cell_angstrom": [10.5, 10.5, 29.0], "elements": "O O Si O O O O O O Si Si O Si Si Si O O O Si O O O Si O O O Si Si O O Si O O O Si O Si O O Si O O O O O Si O Si O Si Si O O Si Si Si O O O O O Si O O O O Si Si O O O O Hf Hf O Hf O O Hf O Hf O O Hf Hf O Hf O Hf O O O O O O Hf O O O O O Hf O Hf O O Hf Hf O O Hf O O O O O O O O O Hf O O O O Hf O O Hf Hf Hf O O Hf O Hf Hf O O O O O Hf O O O B Ga B B B O O O B O O Ga O O O O B O", "tags": "10000100011111010100010000011110100100011101110110011100100100010010101011121212111122212122221111112211112121212221212212112212111122222222112211111111111111111111", "positions_angstrom": [[5.15, 4.245, 10.339], [2.27, 1.735, 8.595], [4.449, 5.534, 6.398], [8.019, 7.15, 5.405], [8.524, 3.012, 6.63], [10.378, 5.264, 10.641], [5.318, 6.712, 5.657], [0.569, 9.319, 8.845], [6.514, 10.289, 7.895], [2.931, 0.781, 9.711], [0.653, 7.882, 12.244], [5.786, 8.742, 9.97], [1.463, 3.794, 15.569], [1.82, 0.01, 13.635], [6.81, 8.898, 8.713], [3.263, 0.692, 13.092], [5.598, 1.404, 6.032], [8.326, 9.04, 9.324], [6.651, 0.181, 6.297], [6.735, 7.722, 7.603], [9.37, 0.597, 8.049], [5.251, 8.829, 15.219], [8.494, 4.187, 7.742], [1.124, 5.967, 8.521], [9.398, 8.479, 7.096], [2.342, 7.92, 7.374], [1.857, 1.486, 7.008], [9.803, 3.761, 10.386], [4.176, 1.156, 10.77], [0.715, 6.959, 13.602], [8.207, 3.095, 12.639], [7.057, 4.287, 8.443], [3.88, 4.662, 12.576], [2.818, 5.676, 6.304], [5.484, 4.293, 8.787], [1.799, 3.736, 13.986], [4.62, 2.615, 6.53], [8.17, 0.663, 5.86], [8.886, 5.684, 7.326], [5.585, 7.86, 11.327], [1.441, 9.227, 12.675], [7.087, 7.48, 11.784], [1.88, 10.378, 6.776], [4.61, 6.655, 10.92], [0.326, 2.794, 11.162], [1.268, 5.897, 10.119], [4.791, 5.529, 7.993], [4.043, 5.157, 11.076], [0.674, 1.116, 13.664], [1.972, 9.331, 8.009], [1.638, 6.504, 7.054], [8.35, 3.622, 11.121], [2.124, 9.748, 15.032], [8.234, 8.141, 12.719], [9.27, 1.555, 6.726], [6.573, 7.714, 5.983], [1.419, 7.283, 10.945], [0.367, 1.914, 6.449], [4.869, 4.063, 5.798], [6.878, 3.738, 13.287], [4.868, 2.918, 8.132], [9.285, 6.987, 6.444], [3.149, 9.836, 9.001], [8.403, 7.135, 13.989], [9.59, 3.572, 8.77], [6.321, 9.27, 5.511], [4.772, 7.722, 14.163], [9.541, 9.507, 8.352], [2.011, 0.694, 11.068], [3.066, 2.214, 6.21], [2.595, 5.016, 10.376], [0.346, 6.641, 6.052], [7.028, 5.177, 17.882], [8.499, 2.778, 19.605], [1.966, 0.124, 18.308], [3.506, 0.804, 21.783], [7.123, 9.002, 19.299], [8.756, 9.896, 21.304], [5.482, 8.036, 19.398], [7.005, 7.491, 23.318], [8.851, 9.94, 19.116], [5.499, 6.273, 14.251], [6.578, 2.142, 17.153], [3.329, 5.15, 18.161], [10.506, 6.052, 21.794], [3.502, 4.678, 23.268], [8.76, 3.387, 22.891], [9.444, 3.726, 13.56], [5.258, 8.639, 22.888], [1.411, 4.06, 18.302], [1.758, 7.168, 21.502], [5.255, 1.922, 21.498], [5.257, 7.17, 21.5], [3.504, 9.928, 23.251], [3.531, 6.451, 19.68], [5.375, 2.128, 18.786], [5.267, 3.436, 14.949], [9.011, 4.123, 18.291], [6.716, 6.351, 19.465], [3.958, 1.855, 17.061], [10.505, 7.49, 23.317], [3.506, 6.051, 21.794], [6.744, 0.847, 14.38], [3.98, 4.982, 14.455], [6.681, 3.645, 19.232], [1.767, 6.692, 17.723], [7.005, 6.054, 21.792], [5.496, 1.324, 15.822], [10.51, 2.237, 23.311], [3.802, 0.812, 19.575], [8.756, 8.642, 22.889], [9.614, 8.174, 11.881], [8.761, 4.646, 21.312], [1.76, 1.922, 21.492], [1.752, 9.894, 21.304], [5.144, 5.122, 17.34], [7.008, 9.934, 23.26], [3.431, 8.961, 19.208], [5.262, 9.895, 21.305], [10.511, 4.68, 23.269], [1.619, 7.793, 19.387], [3.506, 2.234, 23.318], [8.719, 6.184, 16.87], [7.161, 1.161, 19.659], [5.252, 4.644, 21.312], [5.256, 3.387, 22.893], [10.665, 6.266, 19.716], [7.007, 4.681, 23.262], [10.51, 5.455, 17.916], [8.994, 5.559, 14.958], [2.25, 2.127, 18.029], [0.218, 4.831, 15.839], [8.755, 7.171, 21.5], [10.508, 0.803, 21.785], [7.006, 2.24, 23.314], [1.756, 8.638, 22.889], [7.006, 0.805, 21.786], [3.509, 7.488, 23.32], [10.506, 9.932, 23.26], [8.758, 1.922, 21.498], [1.31, 2.377, 16.294], [3.732, 3.371, 19.022], [1.759, 3.386, 22.89], [1.756, 4.642, 21.309], [0.13, 8.093, 16.02], [5.311, 7.856, 17.421], [9.847, 8.954, 16.507], [1.643, 8.0, 14.832], [7.606, 0.478, 13.405], [3.071, 10.268, 18.99], [5.348, 8.941, 16.6], [9.864, 1.245, 19.411], [7.856, 9.651, 13.159], [7.372, 4.463, 15.512], [3.217, 0.878, 11.749], [9.013, 9.762, 17.004], [3.27, 7.108, 14.595], [0.569, 2.769, 12.954], [4.865, 8.445, 12.696], [10.446, 8.824, 19.2], [5.464, 10.208, 17.068], [8.234, 1.47, 12.664], [6.532, 3.885, 14.596], [2.799, 4.604, 16.104]]}, "run_times": ["melt and quench of 2 cells with the learned potential PET-MAD, 64 runs (164 atoms): 2,203 to 5,410 s each on 4 vCPUs (AMD EPYC, Intel Xeon).", "r²SCAN relaxation, 128 runs (164 atoms): 99 to 746 s each on 16 vCPUs (AMD EPYC, Intel Xeon).", "HSE06 single point, 4 runs (164 atoms): 382 to 985 s each on 16 vCPUs (AMD EPYC, Intel Xeon)."]}